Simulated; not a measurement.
{"material": "I4/mmm Mn₂Au(110) on Cmcm CaAg(010)", "family": "joints between two conductors", "design": {"substrate": "CaAg", "film": "Mn2Au", "fit": 1}, "method": "One abrupt interface between two stoichiometric slabs in vacuum, at 0 K, with the film strained to the substrate. Indices are on the axes of each space group's standard setting. Each crystal was relaxed beforehand in r²SCAN+rVV10 in VASP. The learned potential PET-MAD ranked its faces and endings, and with D3 chose the arrangement, and but for magnetic metals and some other magnets set the film's thinning and inner displacements and each slab's far face, which DFT holds as they are. r²SCAN+rVV10 in our DFT code (PAW, 480 eV, dipole correction) relaxed up to 6 Å on each side of the interface, and the same atoms of each slab alone, for up to three pairs of endings. The values are those of the pair with the highest work of separation less the cost of its two cuts, which is the potential's less what the bare slabs gain in DFT.", "check_against_measurements": {"summary": "The works were compared with published values for 30 pairs. The 6 pairs of solid elements, whose values rest on estimated surface energies, were 0.27 J/m² off (root mean square), but the 24 of a metal on a carbide, nitride or boride, mostly measured as liquid drops and then raised by 28% (the median by which the solid metals' calculated surface energies exceed their liquids' measured surface tensions), were 1.3 J/m² too high on average, and their differences hardly beat predicting none (1.15 against 1.26 J/m²). The work functions of 41 faces, nearly all of elements, were 0.31 eV off, and 0.11 eV too low on average. Works between other compounds, and the distance, are unchecked. About a fifth of the library was added after this comparison: most of its magnets, ordered alloys and semimetals, every crystal of over 24 atoms, and those with Pr, Nd or a noble gas.", "properties": {"work of separation": {"bar": "missed, with an error in a change of 1.18 J/m², against a bar of 0.45 and 1.44 for predicting no change", "least_change_taken_as_resolved": "1.45 J/m²"}, "contact potential": {"bar": "missed, with an error in a change of 0.41 eV, against a bar of 0.30 and 0.82 for predicting no change", "least_change_taken_as_resolved": "0.45 eV"}}}, "warnings": ["r²SCAN often makes a magnetic metal's moments too large, as it may Mn₂Au's.", "Nothing tests how far the two crystals would react in time, or whether this interface could be grown. Other faces, endings or oxygen contents can give very different values."], "substrate": {"formula": "CaAg", "space_group": "Cmcm", "lattice_lengths_A": [3.979, 11.276, 4.695], "face": "(010)", "cells_in_the_ending": 1, "outer_planes_before_relaxing": "Ca, Ag at 0.8 Å, Ag at 2.4 Å", "on_the_relaxed_bare_face": "each element's outermost atom lies at a depth of 0.0 Å for Ca and 0.8 Å for Ag", "bare_work_function_eV": 2.76}, "film": {"formula": "Mn2Au", "space_group": "I4/mmm", "lattice_lengths_A": [3.306, 3.306, 8.453], "face": "(110)", "cells_in_the_ending": 1, "outer_planes_before_relaxing": "Mn₂Au, Mn₂Au at 2.3 Å", "on_the_relaxed_bare_face": "each element's outermost atom lies at a depth of 0.0 Å for Mn and 0.0 Å for Au", "space_group_note": "The group is that without the spins. The cell was relaxed in a magnetic order of lower symmetry.", "note": "The lattice lengths are the unstrained crystal's, and the bare levels the strained film's.", "bare_work_function_eV": 4.79}, "fit": "2 cells of Mn₂Au(110) on 2 of CaAg(010), with [1-1-1] along [001], in 37.4 Å² and 54 atoms; the film is strained by −0.9% and −4.5% in the plane and +3.0% along its normal", "values": {"work_of_separation_J_per_m2": 1.8, "shortest_distance_across_A": 2.86, "contact_potential_eV": 2.03}, "standard_errors": {}, "definitions": {"work_of_separation_J_per_m2": "The energy to part the interface into two relaxed slabs, with the film still strained.", "shortest_distance_across_A": "The shortest distance between an atom of the substrate and one of the film.", "contact_potential_eV": "The film's work function less the substrate's, on the bare faces that join."}, "search": ["the learned potential PET-MAD, with D3's dispersion, relaxed 32 placings, and has a work of separation of 2.11 J/m² for this one", "CaAg ends, before relaxing and in one cell of its face, in Ca, Ag at 0.8 Å, Ag at 2.4 Å", "Mn₂Au ends, before relaxing and in one cell of its face, in Mn₂Au, Mn₂Au at 2.3 Å", "the potential has no spin, and was given V in place of Mn", "in the search, magnetic Mn₂Au kept its bulk's structure throughout"], "other_endings": [], "bonding": "shortest distance across 2.86 Å (Au–Ca, the film's atom first); contacts within 1.17 times their covalent radii and 0.7 Å of both atoms' shortest: Au–Ca 5.4 per nm² at 2.86–2.87 Å, Mn–Ag 10.7 per nm² at 2.89–3.22 Å, Mn–Ca 16.1 per nm² at 3.03–3.49 Å, Au–Ag 5.4 per nm² at 3.10–3.13 Å", "magnetism": ["bulk Mn₂Au is antiferromagnetic, with 4.0 µB on Mn, which came lowest from 8 collinear starts in VASP's r²SCAN before it was relaxed, by 216 meV for each magnetic atom; longer and non-collinear orders weren't tried, and the real crystal's may differ", "in our DFT code's spheres, which differ from VASP's, its magnetic atoms nearest the interface have 3.9 µB on Mn, against 4.0 µB on Mn at the bare face; inside the slab they have 3.9 µB on Mn", "Mn₂Au's cells are counted as magnetic ones, and its slab's moments needn't cancel", "with spins started as in the bulk, the joined cell has −0.1 µB, and its parts 0.0"], "moments_of_the_structures_atoms_bohr_magnetons": [-0.0, 0.0, -0.0, -0.0, -0.0, 0.0, -0.0, -0.0, 0.0, -0.0, 0.0, -0.01, -0.0, -0.0, -0.0, 0.0, 0.0, -0.0, -0.0, -0.0, 0.0, 0.0, 0.01, -0.02, 4.02, -4.02, -0.0, 3.86, -3.86, -0.0, 3.87, -3.87, 0.0, 3.83, -3.86, -0.01, 3.93, -3.89, 0.0, 4.02, -4.02, -0.0, 3.86, -3.86, 0.0, 3.86, -3.87, -0.0, 3.84, -3.86, -0.01, 3.93, -3.91, -0.0], "structure": {"cell_A": [[0.0, 4.695, 0.0], [-7.959, 0.0, 0.0], [0.0, 0.0, 40.32]], "symbols": "Ca Ag Ag Ca Ca Ag Ag Ca Ca Ag Ag Ca Ca Ag Ag Ca Ca Ag Ag Ca Ca Ag Ag Ca Mn Mn Au Mn Mn Au Mn Mn Au Mn Mn Au Mn Mn Au Mn Mn Au Mn Mn Au Mn Mn Au Mn Mn Au Mn Mn Au", "substrate_atoms": 24, "positions_from_the_learned_potential_A": [[-7.96, 1.18, 7.02], [-1.99, 3.52, 7.79], [-1.99, 1.17, 9.41], [-0.0, 3.52, 10.18], [-1.99, 1.17, 12.58], [-0.0, 3.52, 13.36], [-3.98, 1.17, 15.01], [-1.99, 3.52, 15.78], [-7.94, 1.18, 18.23], [-1.95, 3.51, 18.86], [-1.9, 1.2, 21.15], [-3.9, 3.46, 21.07], [-3.98, 1.18, 7.02], [-5.97, 3.52, 7.79], [-5.97, 1.17, 9.41], [-3.98, 3.52, 10.18], [-5.97, 1.17, 12.58], [-3.98, 3.52, 13.36], [-7.96, 1.17, 15.01], [-5.97, 3.52, 15.78], [-3.96, 1.16, 18.23], [-5.92, 3.53, 18.84], [-5.89, 1.12, 21.1], [-7.87, 3.57, 21.05], [-1.97, 4.65, 33.3], [-4.6, 4.68, 33.3], [-3.29, 2.31, 33.3], [-3.96, 1.12, 30.89], [-2.61, 3.5, 30.89], [-5.27, 3.49, 30.89], [-1.97, 4.65, 28.48], [-4.6, 4.68, 28.48], [-3.29, 2.31, 28.48], [-3.96, 1.12, 26.08], [-2.61, 3.5, 26.08], [-5.27, 3.49, 26.08], [-1.97, 4.65, 23.67], [-4.6, 4.68, 23.67], [-3.29, 2.31, 23.67], [-5.95, 2.3, 33.3], [-0.62, 2.33, 33.3], [-7.26, 4.66, 33.3], [-7.94, 3.47, 30.89], [-6.59, 1.15, 30.89], [-1.3, 1.14, 30.89], [-5.95, 2.3, 28.48], [-0.62, 2.33, 28.48], [-7.26, 4.66, 28.48], [-7.94, 3.47, 26.08], [-6.59, 1.15, 26.08], [-1.3, 1.14, 26.08], [-5.95, 2.3, 23.67], [-0.62, 2.33, 23.67], [-7.26, 4.66, 23.67]], "relaxed_positions_A": [[-7.96, 1.18, 7.02], [-1.99, 3.52, 7.79], [-1.99, 1.17, 9.41], [-0.0, 3.52, 10.18], [-1.99, 1.17, 12.58], [0.0, 3.52, 13.36], [-3.98, 1.17, 15.01], [-1.99, 3.52, 15.78], [-7.92, 1.17, 18.24], [-1.94, 3.52, 18.88], [-1.91, 1.21, 21.05], [-3.9, 3.5, 21.1], [-3.98, 1.18, 7.02], [-5.97, 3.52, 7.79], [-5.97, 1.17, 9.41], [-3.98, 3.52, 10.18], [-5.97, 1.17, 12.58], [-3.98, 3.52, 13.36], [-7.96, 1.17, 15.01], [-5.97, 3.52, 15.78], [-3.94, 1.17, 18.24], [-5.91, 3.52, 18.88], [-5.91, 1.12, 21.06], [-7.89, 3.53, 21.09], [-1.98, 4.65, 33.26], [-4.62, 4.68, 33.26], [-3.3, 2.31, 33.26], [-3.97, 1.12, 30.85], [-2.63, 3.5, 30.85], [-5.29, 3.49, 30.85], [-1.98, 4.65, 28.44], [-4.62, 4.68, 28.44], [-3.3, 2.31, 28.44], [-3.96, 1.14, 26.06], [-2.62, 3.49, 26.04], [-5.29, 3.49, 26.09], [-1.96, 4.65, 23.68], [-4.62, 4.69, 23.79], [-3.26, 2.29, 23.62], [-5.96, 2.3, 33.26], [-0.64, 2.33, 33.26], [-7.28, 4.66, 33.26], [-7.95, 3.47, 30.85], [-6.61, 1.15, 30.85], [-1.31, 1.14, 30.85], [-5.96, 2.3, 28.44], [-0.64, 2.33, 28.44], [-7.28, 4.66, 28.44], [-7.94, 3.49, 26.04], [-6.6, 1.15, 26.06], [-1.31, 1.13, 26.09], [-5.93, 2.32, 23.69], [-0.63, 2.28, 23.77], [-7.25, 4.67, 23.64]], "largest_force_eV_per_A": 0.054}, "run_times": ["structure search with the learned potential PET-MAD and D3 (54 atoms): 99 s on 16 vCPUs (AMD EPYC).", "r²SCAN+rVV10 relaxation of a slab in our DFT code, 2 runs (30 to 54 atoms): 81 to 306 s each on 16 vCPUs (Intel Xeon).", "r²SCAN+rVV10 single point of a slab in our DFT code, 2 runs (30 to 54 atoms): 75 to 1,037 s each on 16 vCPUs (Intel Xeon).", "r²SCAN+rVV10 relaxation of a slab in our DFT code (24 atoms): 25 s on 16 vCPUs (AMD EPYC).", "r²SCAN+rVV10 single point of a slab in our DFT code (24 atoms): 48 s on 16 vCPUs (AMD EPYC)."]}